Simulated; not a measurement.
{"formula": "MoCo5Ga4", "space_group": "P4/mmm", "property": "magnetic ground state among collinear orders", "method": {"name": "r²SCAN", "program": "dft", "known_error": "On metals of V to Ni other than oxides and halides in our tests, it told rightly whether a magnet has a net moment or is an antiferromagnet in 82 of 96, made strong magnets' net moments 14% too large on average, and gave moments to 13 of 22 that have no magnetic order. Its competing phases and elements may have used any of our builds. Put on one zero, their energies agreed within 0.13 meV per atom in nine of ten, but about one magnetic run in fifty ended in another state."}, "notes": ["The moments are spins alone, and a site's is that within a sphere whose radius is about 0.4 of its atom's shortest bond.", "A label such as Co1 counts that element's sites, in the structure's order.", "The polarisation is averaged over about 0.1 eV.", "Moments that are too large can reverse the polarisation's sign, as they do in iron.", "r²SCAN puts the magnetic metals Cr, Fe and Co too low in energy beside many of their compounds, so one that has been made can seem unstable, most of all where that element is among its competing phases.", "In our tests r²SCAN made most magnetic metals' net moments too large, a few by over half. A weak moment can be several times too large, and even a large one may not be real."], "caution": "Some of these results are doubtful; see the notes after them.", "values": {"magnetic_order": "ferrimagnetic", "kind_of_order_is_decided_in_this_method": true, "net_moment_μB_per_formula_unit": 0.05, "magnetisation_T": 0.005, "site_moments_μB": {"Co1": [0.48, -0.96], "Co2": [1.37, -1.41], "Co3": [0.91, -0.57]}, "spin_polarisation_at_fermi_level_percent": 3, "list_of_orders": [{"order": "the ground state's order (spins opposed in all of the Co1–Co1 pairs at 2.81 Å, none of the Co1–Co3 pairs at 2.94 Å, none of the Co2–Co3 pairs at 3.00 Å and all of the Co2–Co2 pairs at 3.40 Å)", "energy_meV_per_magnetic_atom": -75}, {"order": "spins opposed in all of the Co1–Co1 pairs at 2.81 Å, none of the Co1–Co3 pairs at 2.94 Å, none of the Co2–Co3 pairs at 3.00 Å and none of the Co2–Co2 pairs at 3.40 Å", "energy_meV_per_magnetic_atom": -63}, {"order": "parallel spins (0.2 to 1.4 μB on Co)", "energy_meV_per_magnetic_atom": -8.2}, {"order": "parallel spins (0.2 to 1.3 μB on Co)", "energy_meV_per_magnetic_atom": 0}]}, "structure": {"cell": {"a": 2.806, "c": 15.274}, "sites": [["Mo", "1a", 0, 0, 0], ["Co", "1d", 0.5, 0.5, 0.5], ["Co", "2h", 0.5, 0.5, 0.1112], ["Co", "2h", 0.5, 0.5, 0.3077], ["Ga", "2g", 0, 0, 0.2104], ["Ga", "2g", 0, 0, 0.4036]], "relaxed_in": "r²SCAN", "starting_structure": "a calculated one from the Alexandria database"}, "ground_state": {"method": "r²SCAN", "program": "dft", "energy_above_hull_meV_per_atom": 30}, "notes_on_the_results": {"notes": ["By their coarse meshes of k-points, the list's energies can be several meV off.", "Spins are opposed in all of the Co2–Co2 pairs at 2.81 Å and in all of the Co3–Co3 pairs at 2.81 Å.", "This is the lowest state found from 37 collinear starts. The list's distances and energies, per magnetic atom, are from rougher runs with fewer k-points, on one structure close to the final one. With the two compared states relaxed and with the full k-points, this state lies 28 meV per magnetic atom below the state whose large Co spins are parallel. The list leaves out further states, from −5.1 up. The atoms that count as magnetic here are 9/10 of the Co."]}}